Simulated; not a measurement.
{"formula": "Li6UO6", "space_group": "R-3m", "property": "Bader charges", "method": {"name": "r²SCAN, with Bader's analysis of the density", "program": "our DFT code", "known_error": "In our tests on over 100 crystals, our DFT code's and VASP's mean charges of an element differed by 0.01 e in the median, and by about 0.3 e at most, in perchlorates, where our DFT code's match a calculation with all the electrons."}, "notes": ["A Bader charge is not an oxidation state: in a salt it's usually smaller, and in an alloy it also counts how the atoms share the space.", "Our own script averages the atoms' charges, and gives any maximum of the density on a bond between two like atoms of a non-metal or metalloid to those atoms.", "The values leave out spin–orbit coupling.", "The remaining notes are on the crystal's structure and ground state.", "Where empty 5f levels set the gap, that in r²SCAN can be far narrower than a hybrid functional's, and we haven't tested it against measurement.", "With spin–orbit coupling a gap in r²SCAN is usually too narrow, so it needn't be nearer the real one than the gap without."], "structure": {"cell": {"a": 8.368, "c": 7.353}, "sites": [["Li", "18f", 0.3551, 0, 0], ["U", "3a", 0, 0, 0], ["O", "18h", 0.1241, 0.8759, 0.1456]], "relaxed_in": "r²SCAN", "starting_structure": "a calculated one from the Materials Project"}, "values": {"mean_charges_e": {"Li": 0.89, "U": 2.95, "O": -1.38}, "mean_basin_volumes_Å3": {"Li": 3.1, "U": 14.5, "O": 18.5}}, "ground_state": {"method": "r²SCAN", "program": "our DFT code", "energy_above_hull_meV_per_atom": 0, "magnetic_order": "none"}, "notes_on_the_results": {"notes": ["The basins leave out 3% of the cell, where the density is under 0.001 electrons per bohr³."]}, "run_times": {"this_property": ["Our DFT code, r²SCAN single point with Bader charges (13 atoms, 7×7×7 k-mesh): 9 s on 4 vCPUs (AMD EPYC)."]}}